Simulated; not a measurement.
{"material": "monolayer GeSe on NiSi₂(111)", "family": "contacts to monolayer semiconductors", "design": {"channel": "GeSe", "contact": "NiSi2", "face": null}, "system": "monolayer GeSe on NiSi₂(111)", "channel": "GeSe", "contact": "NiSi₂", "contact_structure": "fluorite", "contact_face": "(111)", "method": "One unstrained sheet on a slab of the contact, relaxed in r²SCAN+rVV10 by our DFT code, with 0.1 eV of Gaussian smearing, from a structure that the learned potential PET-MAD had chosen and relaxed. The free sheet's HSE06 band edges, with spin–orbit shifts from r²SCAN in VASP, are placed by the electrostatic potential at the sheet's innermost atoms. The values are the cells' weighted mean.", "check_against_measurements": {"summary": "Against published spectra of 18 monolayers on clean conductors (such as those of Bruix et al.), hole barriers were 0.20 eV off (root mean square, and 0.64 at worst), and the change from one channel to another 0.13 eV off, while three monolayer transistors' electron barriers (Xing et al. and Liu et al.) were 0.16 to 0.63 eV under the calculated ones. The change from one contact to another is much less sure: in those spectra it was 0.23 eV off, no better than predicting no change (0.20), and in devices, mostly of thicker flakes that were calculated as one sheet, it was 0.34 eV off against 0.42, a gain that rests on one laboratory's series, with only 5 of 14 large calculated changes measured at half their size or more. One more measured contact gave no result, as its relaxation didn't settle. A later comparison, with one spectrum each of MoSSe, WSSe, PtTe₂, phosphorene, arsenene and PbI₂ (such as that of Sakano et al.), was worse: their hole barriers were 0.38 eV off (0.73 for phosphorene), and a change of channel 0.41 eV, against 0.73 for predicting none. Beyond those, only the dichalcogenides of Mo and W, PtSe₂, InSe and GaSe were compared. The other properties, the metallic compounds and most of the other contacts weren't.", "properties": {"electron barrier": {"bar": "missed, with an error of 0.23 eV in a change of contact in spectra, against 0.20 for predicting no change, though it met the bar in devices and, over all the spectra, for a change of channel", "least_change_taken_as_resolved": "0.45 eV"}, "hole barrier": {"bar": "missed, with an error of 0.23 eV in a change of contact in spectra, against 0.20 for predicting no change, though it met the bar in devices and, over all the spectra, for a change of channel", "least_change_taken_as_resolved": "0.45 eV"}}, "failed": {"a barrier's change between two contacts, against spectra": "an error in a change of 0.23 eV, against a bar of 0.40 and 0.20 for predicting no change, though it beat that against devices"}}, "limits": "This is an ideal, clean and static contact to an undoped sheet, unlike a metal that is evaporated straight onto one. The free sheet's edges are moved rigidly, which leaves out the contact's screening of the gap and the mixing of their states. Barriers read from transistors can be far lower. Only pure Fe, Co and Ni have spin, and no charge density wave is looked for, though a contact's free top layer can relax into one. The sheet can shift one thin slab's work function by up to about 0.3 eV.", "caution": "Some of these results are doubtful; see the notes after them.", "definitions": "The electron barrier is the sheet's conduction edge less the Fermi level, and the hole barrier the Fermi level less its valence edge. The spacing is between the two facing planes of atoms. The work of separation parts the two without letting either relax.", "free_sheet": {"structure": "puckered", "lattice_A": [3.768, 4.628], "ionisation_energy_eV": 5.114, "electron_affinity_eV": 3.244}, "values": {"electron_barrier_eV": 1.044, "hole_barrier_eV": 0.826, "work_function_of_slab_underside_eV": 4.675, "vacuum_level_change_on_adding_sheet_eV": 0.009, "rigid_work_of_separation_J_per_m2": 1.19, "spacing_between_outer_planes_A": 2.605}, "cells": [{"contact_thickness": "9 planes", "contact_strains": [0.04, -0.0427], "area_A2": 87.2, "weight": 0.5, "values": {"electron_barrier_eV": 1.027, "hole_barrier_eV": 0.843, "work_function_of_slab_underside_eV": 4.683, "vacuum_level_change_on_adding_sheet_eV": -0.022, "rigid_work_of_separation_J_per_m2": 1.175, "spacing_between_outer_planes_A": 2.611}, "largest_force_eV_per_A": 0.016, "structure_from_learned_potential": {"cell_A": [[3.768, 0.0, 0.0], [0.0, 23.139, 0.0], [0.0, 0.0, 27.531]], "symbols": ["Ge", "Ge", "Se", "Se", "Ge", "Ge", "Se", "Se", "Ge", "Ge", "Se", "Se", "Ge", "Ge", "Se", "Se", "Ge", "Ge", "Se", "Se", "Si", "Si", "Si", "Si", "Si", "Si", "Si", "Ni", "Ni", "Ni", "Ni", "Ni", "Ni", "Ni", "Si", "Si", "Si", "Si", "Si", "Si", "Si", "Si", "Si", "Si", "Si", "Si", "Si", "Si", "Ni", "Ni", "Ni", "Ni", "Ni", "Ni", "Ni", "Si", "Si", "Si", "Si", "Si", "Si", "Si", "Si", "Si", "Si", "Si", "Si", "Si", "Si", "Ni", "Ni", "Ni", "Ni", "Ni", "Ni", "Ni", "Si", "Si", "Si", "Si", "Si", "Si", "Si"], "positions_A": [[3.309, 0.133, 17.217], [3.28, 1.921, 19.261], [1.4, 0.942, 20.531], [5.06, 3.769, 17.049], [3.166, 5.536, 17.15], [4.956, 7.086, 20.278], [3.082, 5.44, 19.744], [4.912, 7.85, 17.868], [3.028, 9.607, 17.548], [4.771, 11.922, 20.204], [2.909, 10.193, 20.057], [4.7, 12.249, 17.667], [2.79, 13.864, 17.174], [4.695, 16.39, 20.085], [2.826, 14.794, 20.157], [4.537, 16.883, 17.221], [2.645, 18.631, 17.094], [4.961, 21.033, 19.971], [3.021, 19.329, 19.558], [5.157, 21.66, 17.523], [2.182, 19.788, 14.767], [0.567, 16.515, 14.722], [2.675, 13.228, 14.748], [0.993, 9.926, 14.788], [3.167, 6.564, 14.742], [1.528, 3.345, 14.723], [-0.109, 0.031, 14.788], [2.402, 17.594, 13.896], [0.745, 14.331, 13.905], [2.842, 11.018, 13.92], [1.234, 7.704, 13.958], [3.357, 4.398, 13.858], [1.719, 1.125, 13.925], [0.207, 20.923, 13.945], [0.463, 18.738, 13.233], [2.596, 15.405, 13.219], [0.932, 12.122, 13.245], [3.08, 8.828, 13.236], [1.443, 5.53, 13.229], [3.583, 2.201, 13.244], [2.033, 22.048, 13.246], [0.179, 20.936, 11.638], [2.333, 17.63, 11.638], [0.718, 14.324, 11.638], [2.871, 11.019, 11.638], [1.256, 7.713, 11.638], [3.409, 4.408, 11.638], [1.794, 1.102, 11.638], [0.359, 18.732, 10.862], [2.512, 15.426, 10.862], [0.897, 12.121, 10.862], [3.05, 8.815, 10.862], [1.436, 5.509, 10.862], [3.589, 2.204, 10.862], [1.974, 22.037, 10.862], [2.153, 19.834, 10.073], [0.538, 16.528, 10.073], [2.692, 13.222, 10.073], [1.077, 9.917, 10.073], [3.23, 6.611, 10.073], [1.615, 3.306, 10.073], [0.0, 0.0, 10.073], [1.974, 22.037, 8.496], [0.359, 18.732, 8.496], [2.512, 15.426, 8.496], [0.897, 12.121, 8.496], [3.05, 8.815, 8.496], [1.436, 5.509, 8.496], [3.589, 2.204, 8.496], [2.153, 19.834, 7.766], [0.538, 16.528, 7.766], [2.692, 13.222, 7.766], [1.077, 9.917, 7.766], [3.23, 6.611, 7.766], [1.615, 3.306, 7.766], [0.0, 0.0, 7.766], [0.179, 20.936, 7.0], [2.333, 17.63, 7.0], [0.718, 14.324, 7.0], [2.871, 11.019, 7.0], [1.256, 7.713, 7.0], [3.409, 4.408, 7.0], [1.794, 1.102, 7.0]]}, "structure_after_dft": {"cell_A": [[3.768, 0.0, 0.0], [0.0, 23.139, 0.0], [0.0, 0.0, 27.531]], "symbols": ["Ge", "Ge", "Se", "Se", "Ge", "Ge", "Se", "Se", "Ge", "Ge", "Se", "Se", "Ge", "Ge", "Se", "Se", "Ge", "Ge", "Se", "Se", "Si", "Si", "Si", "Si", "Si", "Si", "Si", "Ni", "Ni", "Ni", "Ni", "Ni", "Ni", "Ni", "Si", "Si", "Si", "Si", "Si", "Si", "Si", "Si", "Si", "Si", "Si", "Si", "Si", "Si", "Ni", "Ni", "Ni", "Ni", "Ni", "Ni", "Ni", "Si", "Si", "Si", "Si", "Si", "Si", "Si", "Si", "Si", "Si", "Si", "Si", "Si", "Si", "Ni", "Ni", "Ni", "Ni", "Ni", "Ni", "Ni", "Si", "Si", "Si", "Si", "Si", "Si", "Si"], "positions_A": [[3.175, 0.086, 17.18], [3.246, 1.876, 19.157], [1.374, 0.957, 20.447], [5.014, 3.684, 17.052], [3.12, 5.443, 17.124], [4.887, 7.059, 20.23], [3.009, 5.409, 19.724], [4.838, 7.823, 17.821], [2.943, 9.553, 17.479], [4.722, 11.911, 20.059], [2.851, 10.186, 19.971], [4.661, 12.187, 17.523], [2.76, 13.853, 17.134], [4.613, 16.438, 19.999], [2.737, 14.824, 20.01], [4.432, 16.929, 17.188], [2.549, 18.706, 17.111], [4.816, 21.012, 19.988], [2.889, 19.287, 19.636], [5.011, 21.59, 17.52], [2.135, 19.803, 14.69], [0.513, 16.541, 14.704], [2.634, 13.252, 14.674], [0.985, 9.93, 14.701], [3.13, 6.537, 14.701], [1.47, 3.321, 14.705], [-0.162, 0.038, 14.744], [2.339, 17.62, 13.9], [0.699, 14.357, 13.911], [2.82, 11.023, 13.909], [1.193, 7.691, 13.967], [3.3, 4.387, 13.868], [1.662, 1.116, 13.924], [0.177, 20.926, 13.941], [0.407, 18.742, 13.221], [2.551, 15.431, 13.229], [0.903, 12.142, 13.245], [3.039, 8.822, 13.247], [1.393, 5.509, 13.228], [3.529, 2.197, 13.243], [2.002, 22.052, 13.244], [0.179, 20.936, 11.65], [2.333, 17.63, 11.65], [0.718, 14.324, 11.65], [2.871, 11.019, 11.65], [1.256, 7.713, 11.65], [3.409, 4.408, 11.65], [1.794, 1.102, 11.65], [0.359, 18.732, 10.86], [2.512, 15.426, 10.86], [0.897, 12.121, 10.86], [3.05, 8.815, 10.86], [1.436, 5.509, 10.86], [3.589, 2.204, 10.86], [1.974, 22.037, 10.86], [2.153, 19.834, 10.096], [0.538, 16.528, 10.096], [2.692, 13.222, 10.096], [1.077, 9.917, 10.096], [3.23, 6.611, 10.096], [1.615, 3.306, 10.096], [0.0, 0.0, 10.096], [1.974, 22.037, 8.515], [0.359, 18.732, 8.515], [2.512, 15.426, 8.515], [0.897, 12.121, 8.515], [3.05, 8.815, 8.515], [1.436, 5.509, 8.515], [3.589, 2.204, 8.515], [2.153, 19.834, 7.8], [0.538, 16.528, 7.8], [2.692, 13.222, 7.8], [1.077, 9.917, 7.8], [3.23, 6.611, 7.8], [1.615, 3.306, 7.8], [0.0, 0.0, 7.8], [0.179, 20.936, 7.096], [2.333, 17.63, 7.096], [0.718, 14.324, 7.096], [2.871, 11.019, 7.096], [1.256, 7.713, 7.096], [3.409, 4.408, 7.096], [1.794, 1.102, 7.096]]}}, {"contact_thickness": "12 planes", "contact_strains": [0.04, -0.0427], "area_A2": 87.2, "weight": 0.5, "values": {"electron_barrier_eV": 1.061, "hole_barrier_eV": 0.809, "work_function_of_slab_underside_eV": 4.667, "vacuum_level_change_on_adding_sheet_eV": 0.039, "rigid_work_of_separation_J_per_m2": 1.206, "spacing_between_outer_planes_A": 2.599}, "largest_force_eV_per_A": 0.02, "structure_from_learned_potential": {"cell_A": [[3.768, 0.0, 0.0], [0.0, 23.139, 0.0], [0.0, 0.0, 30.631]], "symbols": ["Ge", "Ge", "Se", "Se", "Ge", "Ge", "Se", "Se", "Ge", "Ge", "Se", "Se", "Ge", "Ge", "Se", "Se", "Ge", "Ge", "Se", "Se", "Si", "Si", "Si", "Si", "Si", "Si", "Si", "Ni", "Ni", "Ni", "Ni", "Ni", "Ni", "Ni", "Si", "Si", "Si", "Si", "Si", "Si", "Si", "Si", "Si", "Si", "Si", "Si", "Si", "Si", "Ni", "Ni", "Ni", "Ni", "Ni", "Ni", "Ni", "Si", "Si", "Si", "Si", "Si", "Si", "Si", "Si", "Si", "Si", "Si", "Si", "Si", "Si", "Ni", "Ni", "Ni", "Ni", "Ni", "Ni", "Ni", "Si", "Si", "Si", "Si", "Si", "Si", "Si", "Si", "Si", "Si", "Si", "Si", "Si", "Si", "Ni", "Ni", "Ni", "Ni", "Ni", "Ni", "Ni", "Si", "Si", "Si", "Si", "Si", "Si", "Si"], "positions_A": [[3.316, 0.129, 20.324], [3.288, 1.915, 22.364], [1.409, 0.934, 23.631], [5.065, 3.766, 20.156], [3.171, 5.534, 20.26], [4.961, 7.082, 23.385], [3.087, 5.434, 22.854], [4.917, 7.846, 20.975], [3.034, 9.605, 20.656], [4.77, 11.919, 23.312], [2.909, 10.19, 23.164], [4.701, 12.249, 20.774], [2.79, 13.864, 20.281], [4.694, 16.389, 23.189], [2.826, 14.792, 23.258], [4.544, 16.876, 20.335], [2.652, 18.625, 20.203], [4.965, 21.031, 23.081], [3.026, 19.329, 22.67], [5.163, 21.658, 20.631], [2.179, 19.792, 17.878], [0.566, 16.515, 17.831], [2.673, 13.228, 17.854], [0.993, 9.927, 17.895], [3.167, 6.564, 17.849], [1.529, 3.346, 17.831], [-0.107, 0.031, 17.895], [2.401, 17.595, 17.003], [0.742, 14.332, 17.008], [2.841, 11.019, 17.022], [1.233, 7.704, 17.06], [3.358, 4.398, 16.963], [1.722, 1.124, 17.03], [0.205, 20.925, 17.049], [0.462, 18.738, 16.342], [2.594, 15.406, 16.326], [0.931, 12.123, 16.351], [3.079, 8.829, 16.343], [1.444, 5.53, 16.336], [3.586, 2.2, 16.352], [2.033, 22.048, 16.353], [0.179, 20.936, 14.749], [2.333, 17.63, 14.749], [0.718, 14.324, 14.749], [2.871, 11.019, 14.749], [1.256, 7.713, 14.749], [3.409, 4.408, 14.749], [1.794, 1.102, 14.749], [0.359, 18.732, 13.959], [2.512, 15.426, 13.959], [0.897, 12.121, 13.959], [3.05, 8.815, 13.959], [1.436, 5.509, 13.959], [3.589, 2.204, 13.959], [1.974, 22.037, 13.959], [2.153, 19.834, 13.196], [0.538, 16.528, 13.196], [2.692, 13.222, 13.196], [1.077, 9.917, 13.196], [3.23, 6.611, 13.196], [1.615, 3.306, 13.196], [0.0, 0.0, 13.196], [1.974, 22.037, 11.637], [0.359, 18.732, 11.637], [2.512, 15.426, 11.637], [0.897, 12.121, 11.637], [3.05, 8.815, 11.637], [1.436, 5.509, 11.637], [3.589, 2.204, 11.637], [2.153, 19.834, 10.874], [0.538, 16.528, 10.874], [2.692, 13.222, 10.874], [1.077, 9.917, 10.874], [3.23, 6.611, 10.874], [1.615, 3.306, 10.874], [0.0, 0.0, 10.874], [0.179, 20.936, 10.066], [2.333, 17.63, 10.066], [0.718, 14.324, 10.066], [2.871, 11.019, 10.066], [1.256, 7.713, 10.066], [3.409, 4.408, 10.066], [1.794, 1.102, 10.066], [0.0, 0.0, 8.501], [2.153, 19.834, 8.501], [0.538, 16.528, 8.501], [2.692, 13.222, 8.501], [1.077, 9.917, 8.501], [3.23, 6.611, 8.501], [1.615, 3.306, 8.501], [0.179, 20.936, 7.77], [2.333, 17.63, 7.77], [0.718, 14.324, 7.77], [2.871, 11.019, 7.77], [1.256, 7.713, 7.77], [3.409, 4.408, 7.77], [1.794, 1.102, 7.77], [1.974, 22.037, 7.0], [0.359, 18.732, 7.0], [2.512, 15.426, 7.0], [0.897, 12.121, 7.0], [3.05, 8.815, 7.0], [1.436, 5.509, 7.0], [3.589, 2.204, 7.0]]}, "structure_after_dft": {"cell_A": [[3.768, 0.0, 0.0], [0.0, 23.139, 0.0], [0.0, 0.0, 30.631]], "symbols": ["Ge", "Ge", "Se", "Se", "Ge", "Ge", "Se", "Se", "Ge", "Ge", "Se", "Se", "Ge", "Ge", "Se", "Se", "Ge", "Ge", "Se", "Se", "Si", "Si", "Si", "Si", "Si", "Si", "Si", "Ni", "Ni", "Ni", "Ni", "Ni", "Ni", "Ni", "Si", "Si", "Si", "Si", "Si", "Si", "Si", "Si", "Si", "Si", "Si", "Si", "Si", "Si", "Ni", "Ni", "Ni", "Ni", "Ni", "Ni", "Ni", "Si", "Si", "Si", "Si", "Si", "Si", "Si", "Si", "Si", "Si", "Si", "Si", "Si", "Si", "Ni", "Ni", "Ni", "Ni", "Ni", "Ni", "Ni", "Si", "Si", "Si", "Si", "Si", "Si", "Si", "Si", "Si", "Si", "Si", "Si", "Si", "Si", "Ni", "Ni", "Ni", "Ni", "Ni", "Ni", "Ni", "Si", "Si", "Si", "Si", "Si", "Si", "Si"], "positions_A": [[3.174, 0.093, 20.291], [3.259, 1.876, 22.285], [1.389, 0.922, 23.557], [5.016, 3.666, 20.141], [3.122, 5.434, 20.231], [4.882, 7.037, 23.336], [3.003, 5.386, 22.835], [4.837, 7.792, 20.922], [2.944, 9.523, 20.56], [4.719, 11.878, 23.163], [2.847, 10.156, 23.058], [4.654, 12.161, 20.627], [2.753, 13.826, 20.237], [4.597, 16.428, 23.105], [2.72, 14.817, 23.116], [4.399, 16.926, 20.271], [2.518, 18.704, 20.215], [4.805, 21.01, 23.089], [2.875, 19.282, 22.726], [5.007, 21.591, 20.619], [2.128, 19.794, 17.802], [0.503, 16.537, 17.807], [2.625, 13.245, 17.787], [0.975, 9.928, 17.824], [3.123, 6.538, 17.811], [1.463, 3.324, 17.802], [-0.171, 0.032, 17.851], [2.326, 17.616, 16.997], [0.689, 14.354, 17.009], [2.809, 11.022, 17.009], [1.186, 7.691, 17.069], [3.292, 4.389, 16.965], [1.653, 1.115, 17.02], [0.167, 20.922, 17.043], [0.396, 18.739, 16.326], [2.542, 15.427, 16.337], [0.895, 12.137, 16.354], [3.035, 8.822, 16.355], [1.387, 5.514, 16.333], [3.523, 2.198, 16.356], [1.994, 22.049, 16.352], [0.179, 20.936, 14.754], [2.333, 17.63, 14.754], [0.718, 14.324, 14.754], [2.871, 11.019, 14.754], [1.256, 7.713, 14.754], [3.409, 4.408, 14.754], [1.794, 1.102, 14.754], [0.359, 18.732, 13.965], [2.512, 15.426, 13.965], [0.897, 12.121, 13.965], [3.05, 8.815, 13.965], [1.436, 5.509, 13.965], [3.589, 2.204, 13.965], [1.974, 22.037, 13.965], [2.153, 19.834, 13.197], [0.538, 16.528, 13.197], [2.692, 13.222, 13.197], [1.077, 9.917, 13.197], [3.23, 6.611, 13.197], [1.615, 3.306, 13.197], [0.0, 0.0, 13.197], [1.974, 22.037, 11.652], [0.359, 18.732, 11.652], [2.512, 15.426, 11.652], [0.897, 12.121, 11.652], [3.05, 8.815, 11.652], [1.436, 5.509, 11.652], [3.589, 2.204, 11.652], [2.153, 19.834, 10.869], [0.538, 16.528, 10.869], [2.692, 13.222, 10.869], [1.077, 9.917, 10.869], [3.23, 6.611, 10.869], [1.615, 3.306, 10.869], [0.0, 0.0, 10.869], [0.179, 20.936, 10.09], [2.333, 17.63, 10.09], [0.718, 14.324, 10.09], [2.871, 11.019, 10.09], [1.256, 7.713, 10.09], [3.409, 4.408, 10.09], [1.794, 1.102, 10.09], [0.0, 0.0, 8.515], [2.153, 19.834, 8.515], [0.538, 16.528, 8.515], [2.692, 13.222, 8.515], [1.077, 9.917, 8.515], [3.23, 6.611, 8.515], [1.615, 3.306, 8.515], [0.179, 20.936, 7.804], [2.333, 17.63, 7.804], [0.718, 14.324, 7.804], [2.871, 11.019, 7.804], [1.256, 7.713, 7.804], [3.409, 4.408, 7.804], [1.794, 1.102, 7.804], [1.974, 22.037, 7.092], [0.359, 18.732, 7.092], [2.512, 15.426, 7.092], [0.897, 12.121, 7.092], [3.05, 8.815, 7.092], [1.436, 5.509, 7.092], [3.589, 2.204, 7.092]]}}], "notes_on_the_results": {"notes": ["in the first cell, the atoms of the sheet's lowest plane lie from 2.35 to 3.12 Å over the contact's top plane, and the barriers are means over places that differ by up to 0.28 eV", "in the second cell, the atoms of the sheet's lowest plane lie from 2.33 to 3.11 Å over the contact's top plane, and the barriers are means over places that differ by up to 0.29 eV", "a bond in the sheet has changed by over 10%, so the barriers only say where the free sheet's edges would lie"]}, "run_times": ["starting structure from the learned potential PET-MAD, 2 runs (83 to 104 atoms): 115 to 140 s each on 16 vCPUs (AMD EPYC, Intel Xeon).", "r²SCAN+rVV10 relaxation in our DFT code (83 atoms): 670 s on 16 vCPUs (AMD EPYC).", "r²SCAN+rVV10 single point in our DFT code, 2 runs (83 to 104 atoms): 99 to 132 s each on 60 vCPUs (AMD EPYC).", "r²SCAN+rVV10 single points on the whole and its two parts in our DFT code (83 atoms): 456 s on 16 vCPUs (Intel Xeon).", "r²SCAN+rVV10 relaxation in our DFT code (104 atoms): 398 s on 60 vCPUs (AMD EPYC).", "r²SCAN+rVV10 single points on the whole and its two parts in our DFT code (104 atoms): 323 s on 60 vCPUs (Intel Xeon)."]}